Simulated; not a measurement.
{"material": "amorphous Pr₀.₇Al₀.₃O₁.₅ on 4H-SiC", "family": "amorphous insulators on GaN and silicon carbide", "design": {"channel": "4H-SiC", "host": "Pr", "guest": "Al", "share": 0.3, "nitrogen": 0}, "what": "one cell of amorphous Pr₀.₇Al₀.₃O₁.₅", "formula": "Al12Pr28O60", "method": "Quenched from the melt with the learned potential PET-MAD, which also gave the vibrations, and relaxed with its cell in r²SCAN (our DFT code). The gap with vibrations is from one snapshot, so its difference from the gap at rest is noisy. A gap is at Γ. It passes over one filled level for every 20 anions, and up to as many empty ones that are spread over fewer than ten atoms. The optical permittivity is from r²SCAN in VASP.", "check_against_measurements": {"summary": "Barriers for holes were compared with 18 photoemission values from three groups, mostly of simple oxides on GaN. A change of insulator within one group's values was 0.63 eV off, against 1.03 eV for predicting no change, but among the metal oxides alone it was hardly better than predicting no change. Barriers for electrons failed the same check (1.6 eV off, no better than no change), and oxynitrides, the interface's own dipole and the other properties are unchecked.", "properties": {"barrier for holes": {"bar": "missed, with an error in a change of 0.63 eV, where 0.5 was allowed and predicting no change gives 1.03", "least_change_taken_as_resolved": "0.65 eV"}}, "failed": {"barrier for electrons": "an error in a change of 1.63 eV, against a bar of 0.50 and 1.60 for predicting no change"}}, "known_limit": "Against 12 measured cases on GaN and SiC, ten of this method's conduction edges were within about 0.8 eV, as often high as low. MgO's was about 3 eV too low, and that of an oxide of Al and Ti 1.5 eV too high. So a change in the barrier for electrons between insulators was no better than predicting none. Where our DFT code holds a lanthanide's 4f shell in the core, it uses pslibrary's PAW files with an added f projector. That projector was set by agreement with VASP, so a repeat in VASP isn't wholly independent.", "caveats": ["The learned potential treated Pr as La. DFT has Pr with its 4f shell in the core, so the edges leave out any 4f levels.", "By our own rule, a cell is partly crystallised if its cations' strongest Bragg peak is over half a perfect crystal's. Glassy ones have 0.15 to 0.4 of it, and some lie between.", "The hybrid's gaps of these glasses can miss those of real films by about 2 eV either way. Silica's is 9.9 eV against a measured 8.9 (Afanas'ev and Stesmans, 2000), and MgO's barriers on GaN are 2.3 eV for holes and 0.1 for electrons, against a measured 1.2 and 2.8 (Supardan and colleagues, 2019)."], "quench_ps": 13.8, "partly_crystallised": false, "density_g_cm3": 5.538, "optical_permittivity_zz": 3.789, "gap_ev": {"r2scan": 4.222, "hse06": 4.639, "dielectric_dependent_pbe0": 5.499, "dielectric_dependent_pbe0_with_vibrations": 5.174}, "cations": {"Al": {"anions_around": 4.0, "median_bond_angstrom": 1.768}, "Pr": {"anions_around": 6.321, "median_bond_angstrom": 2.433}}, "largest_force_left_ev_angstrom": 0.075, "structure_from_learned_potential": {"lattice_angstrom": [[11.7, 0.0, 0.0], [0.0, 11.7, 0.0], [0.0, 0.0, 11.7]], "sites_fractional": [["Al", 0.5216, 0.6427, 0.347], ["Al", 0.9235, 0.4299, 0.8563], ["Al", 0.6267, 0.5773, 0.5668], ["Pr", 0.3226, 0.1608, 0.0245], ["Pr", 0.757, 0.2237, 0.7526], ["O", 0.4331, 0.3326, 0.0368], ["O", 0.505, 0.0478, 0.6589], ["Pr", 0.7769, 0.5316, 0.1522], ["O", 0.8856, 0.4386, 0.3218], ["O", 0.9879, 0.207, 0.3368], ["O", 0.1977, 0.7131, 0.3453], ["O", 0.1379, 0.4143, 0.3589], ["O", 0.2149, 0.2396, 0.2287], ["Al", 0.4324, 0.655, 0.6416], ["O", 0.5437, 0.1278, 0.2976], ["O", 0.7116, 0.8622, 0.102], ["O", 0.2362, 0.7642, 0.1016], ["O", 0.5152, 0.0823, 0.0325], ["Pr", 0.5887, 0.3425, 0.3674], ["O", 0.0646, 0.4768, 0.8365], ["Pr", 0.719, 0.0888, 0.408], ["O", 0.8259, 0.4291, 0.7413], ["Al", 0.1272, 0.2658, 0.3505], ["O", 0.9974, 0.032, 0.5002], ["Pr", 0.0098, 0.67, 0.973], ["O", 0.9596, 0.3201, 0.1288], ["Pr", 0.5268, 0.8916, 0.5459], ["Pr", 0.3391, 0.7469, 0.9201], ["O", 0.9498, 0.7777, 0.4133], ["O", 0.9242, 0.6624, 0.1789], ["O", 0.9937, 0.2638, 0.624], ["O", 0.7408, 0.6517, 0.6205], ["O", 0.344, 0.9771, 0.4812], ["Pr", 0.4681, 0.5193, 0.1074], ["O", 0.3351, 0.0115, 0.1764], ["Pr", 0.6279, 0.2399, 0.0647], ["Pr", 0.3485, 0.1572, 0.6243], ["Pr", 0.7949, 0.8066, 0.285], ["O", 0.4302, 0.7253, 0.2569], ["O", 0.6906, 0.0473, 0.8338], ["Pr", 0.1354, 0.2839, 0.7884], ["O", 0.5208, 0.6734, 0.5022], ["O", 0.9919, 0.5702, 0.5448], ["O", 0.6479, 0.6331, 0.0124], ["O", 0.6595, 0.6476, 0.2863], ["Pr", 0.4906, 0.0016, 0.851], ["Pr", 0.1664, 0.8731, 0.4624], ["Pr", 0.3467, 0.1194, 0.3402], ["O", 0.6306, 0.9051, 0.3639], ["O", 0.721, 0.9101, 0.6168], ["Pr", 0.867, 0.4062, 0.5396], ["O", 0.0934, 0.8124, 0.6346], ["O", 0.7556, 0.2395, 0.2774], ["Al", 0.284, 0.692, 0.2247], ["O", 0.4172, 0.2785, 0.4632], ["O", 0.1158, 0.9914, 0.3033], ["O", 0.6757, 0.4629, 0.4915], ["O", 0.4608, 0.5031, 0.3482], ["O", 0.0295, 0.0931, 0.0149], ["Pr", 0.0982, 0.9269, 0.8044], ["Pr", 0.8457, 0.9771, 0.9916], ["Pr", 0.441, 0.3867, 0.8278], ["O", 0.2758, 0.5488, 0.1748], ["O", 0.7043, 0.8169, 0.8601], ["O", 0.3733, 0.1811, 0.8274], ["O", 0.8059, 0.1656, 0.0247], ["Al", 0.8901, 0.2994, 0.2629], ["Pr", 0.7338, 0.6022, 0.816], ["Pr", 0.891, 0.781, 0.6034], ["Pr", 0.0261, 0.6016, 0.3515], ["O", 0.2695, 0.9597, 0.9238], ["O", 0.8615, 0.0001, 0.2925], ["O", 0.9416, 0.2828, 0.8809], ["O", 0.5035, 0.8389, 0.9965], ["O", 0.8959, 0.9464, 0.7828], ["O", 0.0056, 0.8597, 0.9939], ["O", 0.3985, 0.555, 0.9232], ["O", 0.1917, 0.3009, 0.9736], ["O", 0.3001, 0.6053, 0.5997], ["Pr", 0.1182, 0.6127, 0.6945], ["Al", 0.9881, 0.0506, 0.3506], ["Al", 0.7476, 0.9288, 0.7617], ["Pr", 0.3067, 0.4411, 0.4788], ["O", 0.1792, 0.1964, 0.4727], ["O", 0.6226, 0.3124, 0.8645], ["O", 0.1525, 0.0956, 0.685], ["O", 0.438, 0.7861, 0.7117], ["O", 0.92, 0.6796, 0.7912], ["O", 0.8624, 0.5145, 0.964], ["Al", 0.0666, 0.1456, 0.5695], ["Al", 0.9463, 0.2177, 0.0172], ["O", 0.62, 0.4094, 0.1728], ["Al", 0.6414, 0.7816, 0.9945], ["Pr", 0.1577, 0.4029, 0.1259], ["Pr", 0.5176, 0.9347, 0.1833], ["Pr", 0.1513, 0.9442, 0.1106], ["O", 0.2876, 0.3573, 0.6726], ["O", 0.7352, 0.2314, 0.5525], ["O", 0.5326, 0.5478, 0.6854], ["O", 0.1586, 0.7299, 0.8511]]}, "structure_after_r2scan": {"lattice_angstrom": [[11.621, -0.139, 0.109], [-0.139, 11.906, 0.248], [0.109, 0.248, 11.341]], "sites_fractional": [["Al", 0.5197, 0.6424, 0.3472], ["Al", 0.9219, 0.4374, 0.8619], ["Al", 0.6321, 0.5837, 0.5678], ["Pr", 0.3301, 0.1584, 0.0249], ["Pr", 0.7458, 0.2408, 0.7644], ["O", 0.4338, 0.3274, 0.06], ["O", 0.5033, 0.0361, 0.654], ["Pr", 0.7729, 0.5411, 0.1599], ["O", 0.8877, 0.4377, 0.3163], ["O", 0.987, 0.2063, 0.3397], ["O", 0.2015, 0.7065, 0.3514], ["O", 0.1367, 0.4108, 0.3582], ["O", 0.2183, 0.2409, 0.2213], ["Al", 0.4313, 0.6395, 0.647], ["O", 0.5455, 0.1305, 0.2926], ["O", 0.7145, 0.864, 0.0962], ["O", 0.2247, 0.759, 0.1013], ["O", 0.5195, 0.082, 0.0376], ["Pr", 0.5983, 0.3441, 0.3876], ["O", 0.067, 0.48, 0.8454], ["Pr", 0.7071, 0.0832, 0.4178], ["O", 0.8284, 0.4397, 0.7404], ["Al", 0.1283, 0.266, 0.3458], ["O", 0.0036, 0.025, 0.5046], ["Pr", 0.0073, 0.6763, 0.9753], ["O", 0.9708, 0.3168, 0.125], ["Pr", 0.5154, 0.8814, 0.5481], ["Pr", 0.3418, 0.7375, 0.9204], ["O", 0.9525, 0.776, 0.4108], ["O", 0.9222, 0.6731, 0.1797], ["O", 0.9905, 0.2559, 0.6181], ["O", 0.7332, 0.6741, 0.6203], ["O", 0.3405, 0.9711, 0.4751], ["Pr", 0.4702, 0.5106, 0.1164], ["O", 0.3309, 0.0076, 0.1804], ["Pr", 0.6286, 0.2357, 0.0936], ["Pr", 0.3501, 0.154, 0.6289], ["Pr", 0.7934, 0.8118, 0.2873], ["O", 0.4308, 0.7205, 0.2485], ["O", 0.6989, 0.0525, 0.8269], ["Pr", 0.1234, 0.282, 0.7847], ["O", 0.517, 0.67, 0.5039], ["O", 0.9989, 0.5585, 0.5433], ["O", 0.6436, 0.6374, 0.0126], ["O", 0.6605, 0.6545, 0.2887], ["Pr", 0.4948, 0.002, 0.8564], ["Pr", 0.1618, 0.8721, 0.4455], ["Pr", 0.3483, 0.1226, 0.3381], ["O", 0.6182, 0.9019, 0.3626], ["O", 0.721, 0.9263, 0.5967], ["Pr", 0.8735, 0.4018, 0.5365], ["O", 0.0973, 0.8127, 0.629], ["O", 0.7562, 0.2408, 0.2817], ["Al", 0.283, 0.6859, 0.2233], ["O", 0.4199, 0.2738, 0.4647], ["O", 0.1022, 0.9928, 0.2898], ["O", 0.6884, 0.4764, 0.4939], ["O", 0.4625, 0.5024, 0.3522], ["O", 0.0348, 0.1012, 0.9999], ["Pr", 0.1028, 0.923, 0.7974], ["Pr", 0.8441, 0.9801, 0.9761], ["Pr", 0.4296, 0.3829, 0.8385], ["O", 0.2732, 0.5463, 0.1769], ["O", 0.6993, 0.8244, 0.8491], ["O", 0.3964, 0.1746, 0.8277], ["O", 0.8034, 0.1596, 0.0315], ["Al", 0.8927, 0.3007, 0.262], ["Pr", 0.7314, 0.6037, 0.8173], ["Pr", 0.8913, 0.796, 0.6054], ["Pr", 0.0278, 0.6023, 0.3466], ["O", 0.2734, 0.9608, 0.9199], ["O", 0.8502, 0.0034, 0.3068], ["O", 0.9327, 0.2902, 0.8813], ["O", 0.5011, 0.838, 0.9975], ["O", 0.8969, 0.9457, 0.7668], ["O", 0.0033, 0.8658, 0.9854], ["O", 0.3921, 0.5513, 0.9305], ["O", 0.229, 0.3126, 0.9469], ["O", 0.3004, 0.5829, 0.6089], ["Pr", 0.117, 0.6177, 0.6926], ["Al", 0.9824, 0.0523, 0.352], ["Al", 0.746, 0.9402, 0.7461], ["Pr", 0.3032, 0.4324, 0.478], ["O", 0.1836, 0.1926, 0.4693], ["O", 0.6189, 0.3252, 0.8789], ["O", 0.1534, 0.1009, 0.6928], ["O", 0.4298, 0.7675, 0.7158], ["O", 0.9206, 0.6846, 0.7892], ["O", 0.8596, 0.519, 0.9702], ["Al", 0.0675, 0.141, 0.5697], ["Al", 0.9432, 0.215, 0.0186], ["O", 0.6255, 0.4098, 0.186], ["Al", 0.6398, 0.7842, 0.9914], ["Pr", 0.1705, 0.3986, 0.106], ["Pr", 0.5126, 0.9302, 0.1847], ["Pr", 0.1528, 0.9399, 0.1004], ["O", 0.2885, 0.3433, 0.6749], ["O", 0.7205, 0.2408, 0.553], ["O", 0.5389, 0.5428, 0.6935], ["O", 0.1615, 0.7318, 0.8502]]}, "run_times": ["r²SCAN and HSE06 on the channel's crystal in our DFT code (8 atoms): 8 s on 16 vCPUs (Intel Xeon).", "melt, quench and vibrations of the glass with PET-MAD, 6 runs (100 atoms): 1,704 to 2,248 s each on 4 vCPUs (AMD EPYC).", "r²SCAN relaxation of the glass in our DFT code, 6 runs (100 atoms): 174 to 504 s each on 16 vCPUs (AMD EPYC).", "levels of the glass in our DFT code, once with HSE06 and twice with dielectric-dependent PBE0, 6 runs (100 atoms): 369 to 970 s each on 16 vCPUs (AMD EPYC, Intel Xeon).", "melt and quench of the insulator on the channel with PET-MAD, 10 runs (280 atoms): 522 to 3,411 s each on 16 vCPUs (AMD EPYC, Intel Xeon).", "r²SCAN relaxation of the stack in our DFT code, 10 runs (376 atoms): 216 to 668 s each on 16 vCPUs (AMD EPYC, Intel Xeon)."]}